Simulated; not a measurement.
{"formula": "Cu2ZnSnSe4", "space_group": "I-42m", "property": "a U for most anions' p and metals' d shells, and the gap", "method": {"name": "ACBN0, starting from the crystal as relaxed in HSE06", "program": "Octopus 16.4; Quantum ESPRESSO 7.5", "run_in": "PBEsol+U by ACBN0", "as_run": ["Octopus calculated a U, less its J, for each shell below, from its own orbitals and occupations by ACBN0, self-consistently in PBEsol, without spin or spin–orbit coupling and with no atom moved."], "by_quantity": ["band gap: PBEsol with ACBN0's U's"], "in_general": "ACBN0 gives most anions' p shells and most metals' filled or filling d shells a U, from their Hartree–Fock energy, self-consistently in PBEsol without spin–orbit coupling. Its orbitals aren't orthogonalised, which can change gaps by 1 eV. A magnet starts from its ground state's order, and its orbitals' states aren't searched. On 67 crystals, four magnetic, our tests missed measured gaps by 0.5 eV on average, and by up to 2.4. Octopus calculates the U's and the bands, and Quantum ESPRESSO checks the gap with the same U's. Our own scripts read the gaps from them."}, "notes": ["Octopus calculated a U, less its J, for each shell below, from its own orbitals and occupations by ACBN0, self-consistently in PBEsol, without spin or spin–orbit coupling and with no atom moved.", "The band edges were sought on the k-mesh, and at the ground state's own edges and nearest valleys."], "values": {"band_gap_by_ACBN0_in_eV": 0.23, "mean_U_of_the_most_electronegative_anion's_p_shell_by_ACBN0_in_eV": 2.3}, "structure": {"cell": {"a": 5.714, "c": 11.491}, "sites": [["Cu", "4d", 0, 0.5, 0.25], ["Zn", "2a", 0, 0, 0], ["Sn", "2b", 0, 0, 0.5], ["Se", "8i", 0.2442, 0.2442, 0.1319]], "relaxed_in": "HSE06", "starting_structure": "a calculated one from the Materials Project"}, "notes_on_the_results": {"notes": ["Hubbard U: Cu 3d 5.49, Sn 4d 17.14, Zn 3d 10.46 and Se 4p 2.34 eV. No other shell gets one. A state counts towards a U by its share on that shell, so the U is smaller, often by half, where the shell's band mixes with another.", "Band gap: those U's give 0.23 eV (Quantum ESPRESSO, which checks it, gives 0.25 eV). It is direct. In plain PBEsol, on the same structure, there is no gap."], "on_the_method": {"caveats": ["This is the stannite ordering. Neutron studies find the kesterite ordering, with Cu and Zn partly mixed."]}}, "run_times": {"this_calculation": ["Octopus, PBEsol ACBN0 self-consistent DFT+U ground state with a second run without U (8 atoms, 32 k-points, 42×34×42 real-space grid): 16 min on 16 vCPUs (AMD EPYC)."]}}